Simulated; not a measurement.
{"formula": "CuCo2O4", "space_group": "I4_1/amd", "property": "effective masses", "method": {"name": "r²SCAN+U without spin–orbit coupling or phonons, as the bare bands' conductivity masses, averaged over each edge's carriers at 300 K", "program": "The DFT code and BoltzTraP2 26.3.1"}, "notes": ["A carrier's mass is the harmonic mean over directions.", "The distance to the next band is the least at one k-point, among the states within 0.1 eV of the edge.", "A density-of-states mass is that of one band with both spins which would hold as many carriers.", "The moments are held in their order, which a real crystal may have lost at 300 K. Another order, even of nearly the same energy, can halve or double a heavy mass.", "These masses can depend strongly on the U, and with the same U two codes differed by a quarter in one of our tests. Real carriers in such a crystal may hop as small polarons, which are left out.", "Coordinates of k are in the reciprocal axes of the conventional cell.", "The remaining notes are on the crystal's structure and ground state.", "r²SCAN binds monovalent Cu in oxides too weakly against divalent Cu and the metal, by about 0.1 eV for each Cu atom in our test against measurement. So it makes Cu₂O unstable against CuO and Cu, though the real one is stable.", "r²SCAN+U can choose the wrong magnetic order, or give one to a crystal that really has none."], "caution": "Some of these results are doubtful; see the notes after them.", "values": {"electron_mass_mₑ": 4.3, "electron_masses_by_direction_mₑ": {"in the ab plane": 5.5, "along c": 3.0}, "electron_density_of_states_mass_mₑ": 3.1, "effective_density_of_conduction_states_at_300_K_per_cm3": 1.4e+20, "conduction_bottom_at": "Γ", "distance_to_the_next_conduction_band_of_its_spin_eV": 0.43, "distance_to_the_conduction_bottom_of_the_other_spin_eV": 1.76, "hole_mass_mₑ": 3.5, "hole_masses_by_direction_mₑ": {"in the ab plane": 2.8, "along c": 7.4}, "hole_density_of_states_mass_mₑ": 8.3, "effective_density_of_valence_states_at_300_K_per_cm3": 6e+20, "valence_top_at": "near k = (0, 0, 0.41)", "distance_to_the_next_valence_band_of_its_spin_eV": 0.0, "distance_to_the_valence_top_of_the_other_spin_eV": 0.29}, "structure": {"origin_choice": 2, "cell": {"a": 5.861, "c": 7.481}, "sites": [["Cu", "4a", 0, 0.75, 0.125], ["Co", "8d", 0, 0, 0.5], ["O", "16h", 0, 0.0402, 0.2475]], "relaxed_in": "r²SCAN+U (U = 2.3 eV on Co)", "starting_structure": "a calculated one from the Open Quantum Materials Database"}, "ground_state": {"method": "r²SCAN+U", "program": "dft", "energy_above_hull_meV_per_atom": 21, "magnetic_order": "ferromagnetic", "kind_of_order_is_decided_in_this_method": false}, "notes_on_the_results": {"notes": ["Two bands of one spin meet at the valence top, to within 5 meV.", "HSE06 puts the valence top near k = (0, 0, 0.67), so the holes' masses may differ from these.", "The gap of these bands, 0.29 eV, is well under HSE06's, 2.48, but HSE06 can overstate the gaps of such compounds, so either may be the nearer.", "The remaining notes are on the crystal's structure and ground state.", "The crystal's relaxation began in space group Fd-3m with 14 atoms in the primitive cell, and didn't keep that symmetry.", "One compound that might be among its lowest competing phases, Cu₅Co₁₉O₃₂ (structure by analogy, space group R3m, with 56 atoms in its primitive cell), went uncalculated, so the energy above the hull may be too low.", "The crystal has moments on Cu, which has no U, and in our tests on such compounds so narrow a gap in r²SCAN+U was typically a seventh of HSE06's."], "on_the_method": {"known_error": "We have no test on magnets or on bands as narrow as its electrons' and holes', whose masses depend strongly on the functional and the U, and whose real carriers often hop as small polarons."}}, "run_times": {"this_property": ["r²SCAN+U single point with band energies, 5 runs (14 atoms, 7×7×7 k-mesh, spin-polarised): from 13 s (bands at 46 k-points) to 27 s (bands at 320 k-points) on 16 vCPUs (AMD EPYC), summing to 1.8 min.", "r²SCAN+U single point with band energies, 2 runs (14 atoms, 7×7×7 k-mesh, spin-polarised): 25 s (bands at 5 k-points) and 27 s (bands at 1 k-point) on 4 vCPUs (AMD EPYC).", "BoltzTraP2, band interpolation and Boltzmann transport (14 atoms, 10 bands, 521 irreducible k-points): 28 s on 4 vCPUs (AMD EPYC).", "Together these used 34 vCPU-minutes."]}}